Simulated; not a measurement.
{"formula": "PtAg4Au7", "space_group": "P-1", "property": "Mössbauer parameters", "of": {"nucleus": "197Au"}, "method": {"name": "r²SCAN", "program": "dft", "known_error": "Those of linear gold(I) were 11 to 38% too small, and those of square-planar gold(III) up to 1.9 mm/s off, most of all where the measured one is near zero."}, "notes": ["Spin–orbit coupling is left out, which can move the gradients at and beside Pt and Au. In our tests it moved some heavy elements' by next to nothing, and Bi's in Bi₂Se₃ by over half."], "caution": "Some of these results are doubtful; see the notes after them.", "values": {"sites": {"Au1": {"isomer_shift_mm_per_s": null, "quadrupole_splitting_mm_per_s": -0.96, "Vzz_1e21_V_per_m2": -8.49, "asymmetry": 0.64, "Vzz_axis": "at 16° to its shortest bond (to Pt)"}, "Au2": {"isomer_shift_mm_per_s": null, "quadrupole_splitting_mm_per_s": -0.45, "Vzz_1e21_V_per_m2": -4.12, "asymmetry": 0.44, "Vzz_axis": "at 23° to its shortest bond (to Pt)"}, "Au3": {"isomer_shift_mm_per_s": null, "quadrupole_splitting_mm_per_s": 0.52, "Vzz_1e21_V_per_m2": 4.49, "asymmetry": 0.79, "Vzz_axis": "at 87° to its shortest bond (to Pt)"}, "Au4": {"isomer_shift_mm_per_s": null, "quadrupole_splitting_mm_per_s": -0.74, "Vzz_1e21_V_per_m2": -6.66, "asymmetry": 0.52, "Vzz_axis": "along its bonds to Au and Pt"}}}, "structure": {"cell": {"a": 5.777, "b": 6.463, "c": 6.492, "alpha": 72.85, "beta": 77.56, "gamma": 63.48}, "sites": [["Pt", "1a", 0, 0, 0], ["Ag", "2i", 0.1669, 0.3326, 0.6657], ["Ag", "2i", 0.4157, 0.8337, 0.6674], ["Au", "1d", 0.5, 0, 0], ["Au", "2i", 0.0849, 0.1644, 0.33], ["Au", "2i", 0.2476, 0.5046, 0.0011], ["Au", "2i", 0.3309, 0.6676, 0.3342]], "relaxed_in": "r²SCAN", "starting_structure": "a calculated one from the Alexandria database"}, "ground_state": {"method": "r²SCAN", "program": "dft", "energy_above_hull_meV_per_atom": 12, "magnetic_order": "none"}, "notes_on_the_results": {"notes": ["The parameters are for atoms at rest. Velocities are for the γ ray of 77.3 keV. The splitting has the sign of eQVzz, for the ground level's tabulated quadrupole moment Q of +547 mb (Stone, IAEA, INDC(NDS)-0833, 2021). A site's number counts its element's sites in the structure's order.", "At Au1 the isomer shift comes out as −0.04 mm/s.", "At Au2 the isomer shift comes out as +0.04 mm/s.", "At Au2, a coarser mesh of k-points changes the quadrupole splitting by 0.05 mm/s.", "At Au3 the isomer shift comes out as −0.20 mm/s.", "At Au3, a coarser mesh of k-points changes the quadrupole splitting by 0.03 mm/s.", "At Au4 the isomer shift comes out as +0.04 mm/s.", "At Au4, a coarser mesh of k-points changes the quadrupole splitting by 0.04 mm/s.", "By Löwdin's projections in the DFT code, Au1's d orbitals hold 9.76 electrons, and dxy + dx²−y² − (dxz + dyz)/2 − dz² is +0.02, with z along the axis of Vzz; Au3's d orbitals hold 9.78 electrons, and dxy + dx²−y² − (dxz + dyz)/2 − dz² is −0.01, with z along the axis of Vzz; Au4's d orbitals hold 9.78 electrons, and dxy + dx²−y² − (dxz + dyz)/2 − dz² is +0.02, with z along the axis of Vzz. These counts move charge from anions to cations, so they compare only between sites with like neighbours, and to about 0.03 electron. A positive imbalance makes Vzz more positive, but uneven p orbitals, which aren't counted, often outweigh it.", "The isomer shift is against a source in Pt, from the density at the nucleus by a straight line that is fitted to the measured shifts of 12 sites. It misses those by nearly a fifth of their range, so the shift isn't given as a value."]}, "run_times": {"this_property": ["r²SCAN single point with electric field gradients (12 atoms, 990 k-points): 68 s on 16 vCPUs (Intel Xeon).", "r²SCAN single point with electric field gradients on a coarser k-mesh as a check (12 atoms, 504 k-points): 64 s on 16 vCPUs (Intel Xeon).", "r²SCAN single point (12 atoms, 504 k-points): 58 s on 16 vCPUs (Intel Xeon).", "Together these used 51 vCPU-minutes."]}}